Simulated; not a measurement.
{"formula": "UTiF6", "space_group": "Immm", "property": "refractive index and optical absorption", "method": {"name": "r²SCAN+U by independent particles, moved to HSE06's gap, without excitons, local fields, phonons or spin–orbit coupling", "program": "dft", "known_error": "We have no test on magnets, and in our tests on 54 other crystals with direct gaps over 1.2 eV, it missed the refractive index measured below the gap by 3% on average."}, "notes": ["Spin–orbit coupling, which is left out, splits a partly filled f shell, and may change the gap and this spectrum markedly.", "HSE06 can hold up moments and open a false gap in a compound that is really a metal, as many with one d electron or a mixed valence are.", "The onsets share the error of HSE06's gap. We have no test on such magnets, and in our tests on four magnetic dioxides of actinides HSE06 missed the measured gap by 0.3 eV on average.", "The remaining notes are on the crystal's structure and ground state.", "The ground state's moments on uranium are the spins alone, without the orbital moments that spin–orbit coupling brings. The real moments on uranium, and their order, may be quite different, or they may vanish.", "An order of f orbitals can distort a crystal far more here than it really does.", "In our tests on five chlorides and bromides, the gap in r²SCAN with a U was up to 1.5 eV too narrow. We have tested no fluoride, whose gap may be several eV too narrow.", "With spin–orbit coupling a gap in r²SCAN+U is usually too narrow, so it needn't be nearer the real one than the gap without.", "r²SCAN+U can choose the wrong magnetic order, or give one to a crystal that really has none."], "structure": {"cell": {"a": 6.01, "b": 6.154, "c": 8.629}, "sites": [["U", "2a", 0, 0, 0], ["Ti", "2c", 0.5, 0.5, 0], ["F", "4i", 0, 0, 0.2675], ["F", "8n", 0.2735, 0.2681, 0]], "relaxed_in": "r²SCAN+U (U = 1 eV on uranium and 1.4 eV on Ti)", "starting_structure": "a calculated one from the Alexandria database"}, "values": {"refractive_index_at_long_wavelengths": 1.62, "electronic_permittivity": 2.61, "refractive_index_at_589_nm": 0.33, "refractive_index_at_589_nm_by_polarisation": {"along a": 0.1, "along b": 0.01, "along c": 0.89}, "birefringence_at_long_wavelengths": 0.063, "birefringence_at_589_nm": 0.876, "abbe_number": null, "onset_of_direct_absorption_at_1_per_μm_eV": 1.65, "onset_above_band_gap_eV": 0.03, "onset_of_direct_absorption_at_10_per_μm_eV": 1.71, "direct_absorption_at_589_nm_per_μm": null, "efficiency_of_an_ideal_solar_cell_0.5_μm_thick_by_direct_absorption_percent": 14.8}, "ground_state": {"method": "r²SCAN+U", "program": "dft", "energy_above_hull_meV_per_atom": 92, "magnetic_order": "ferromagnetic"}, "notes_on_the_results": {"notes": ["Every transition is moved up by 0.85 eV, which makes the least direct gap 1.65 eV, as in HSE06. The band gap in HSE06 is 1.62 eV, and without phonons nothing is absorbed between the two.", "The transition across r²SCAN+U's least direct gap, at Γ, is weak: its Kane energy 2|p|²/m is 0.13 eV, as a mean over polarisations (0.19 along a, 0.09 along b and 0.09 along c). Several states lie at each end, and the Kane energy is summed over those at one end. No transition at that point up to 3.0 eV higher has a mean Kane energy of 1 eV. But absorption is strong just above that gap, so the transition across the least direct gap doesn't describe the edge.", "The polarisations' onsets lie close together: their spread, from where one reaches 1 per μm to where all do, is 0.01 eV.", "Up to 9 eV, the mean ε₂, smoothed by 0.1 eV, has 5 peaks, of which the lowest in energy and the most prominent are 4.3 at 1.9 eV, 1.2 at 4.8 eV, 1.1 at 8.2 eV and 1.2 at 8.9 eV.", "Light of 589 nm lies above the direct gap, so the index there is the real part of a complex one, which we haven't tested and which can change fast with the wavelength. The mean index doesn't rise from 656 nm to 486, where it is 2.10 and 1.28, so it has no Abbe number.", "The mean indices, the absorption, its onsets and the efficiency are from n and k averaged over the three principal polarisations, whose permittivities are the eigenvalues of the complex tensor. The electronic permittivity is the mean of those eigenvalues in the static limit, and so needn't be the mean index squared. At 589 nm the three polarisations have indices of 0.01, 0.10 and 0.89, and coefficients 4πk/λ of 7.3, 1.6 and 0.06 per μm. Where the polarisations differ much, a real film or powder can be far from their mean, depending on its grains' size and orientation. For the first polarisation, ε₁ is negative, and a flat face would reflect 95% of the light, so the coefficient says how fast light dies away inside the crystal, and not how much of a beam is absorbed. No mean absorption is given at that wavelength, since at least one polarisation both absorbs and has a negative ε₁, with a reflectance of over 90%, so its coefficient is no fair measure of its absorption. Strong transitions at lower photon energies push at least one polarisation's ε₁ near or below zero there. Local fields and those transitions' lifetimes would move and weaken that resonance, so the values at this wavelength are only rough.", "Sunlight (AM1.5G) offers 24.8 mA/cm² above the band gap of 1.62 eV, of which a film 500 nm thick on a mirror, with no reflection at its front, absorbs 12.3. With only the radiative loss of a perfect absorber with that gap, a film's efficiency would be 14.8%. That is as uncertain as the absorption near the edge.", "At photon energies where a polarisation has a negative ε₁ and an ε₂ under 0.05, it reflects light and hardly absorbs it, so its k counts as zero in the absorption, the onsets and the efficiency.", "The shift exceeds the gap that it corrects, so the strength of the absorption near the edge is uncertain. Where that absorption is strong, the index is uncertain too, even at long wavelengths. In a magnet one shift for all transitions is crude, and those within an ion's own shell, which colour many such crystals, are missing. With uranium, spin–orbit coupling could lower the edge by anything from almost nothing to about 1.2 eV, and no value from this spectrum is corrected for that. If p, d or f levels of uranium form a band edge, spin–orbit coupling mixes them, which can brighten a weak or forbidden transition, though not one that parity forbids. r²SCAN+U misplaces the f levels of uranium, so the transitions from or to them are unreliable.", "The remaining notes are on the crystal's structure and ground state.", "The crystal's relaxation began in space group Fm-3m with 8 atoms in the primitive cell, and didn't keep that symmetry."]}, "run_times": {"this_property": ["HSE06 single point with band energies, 2 runs (8 atoms, 48 k-points, bands at 6 k-points, spin-polarised): 85 s to 1.7 min each on 16 vCPUs (Intel Xeon).", "PBEsol+U single point, 2 runs (8 atoms, 16 k-points, spin-polarised): 5 to 12 s each on 4 vCPUs (Intel Xeon).", "PBEsol+U search for the lowest filling of the orbitals (8 atoms, 16 k-points, spin-polarised, light settings): 1.8 min on 4 vCPUs (Intel Xeon).", "r²SCAN+U single point with independent-particle optics, 2 runs (8 atoms, 288 k-points, spin-polarised): 44 s (1 k-point for the optics, 29 empty bands) and 11 min (49 empty bands, k·p interpolation between the k-points) on 4 vCPUs (Intel Xeon).", "Together these used 1.7 vCPU-hours."]}}